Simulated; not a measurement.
{"material": "amorphous Y₀.₈Nb₀.₂O₁.₇ on GaN", "family": "amorphous insulators on GaN and silicon carbide", "design": {"channel": "GaN", "host": "Y", "guest": "Nb", "share": 0.2, "nitrogen": 0}, "what": "one cell of amorphous Y₀.₈Nb₀.₂O₁.₇", "formula": "Nb7Y29O61", "method": "Quenched from the melt with the learned potential PET-MAD, which also gave the vibrations, and relaxed with its cell in r²SCAN (our DFT code). The gap with vibrations is from one snapshot, so its difference from the gap at rest is noisy. A gap is at Γ. It passes over one filled level for every 20 anions, and up to as many empty ones that are spread over fewer than ten atoms. The optical permittivity is from r²SCAN in VASP.", "check_against_measurements": {"summary": "Barriers for holes were compared with 18 photoemission values from three groups, mostly of simple oxides on GaN. A change of insulator within one group's values was 0.63 eV off, against 1.03 eV for predicting no change, but among the metal oxides alone it was hardly better than predicting no change. Barriers for electrons failed the same check (1.6 eV off, no better than no change), and oxynitrides, the interface's own dipole and the other properties are unchecked.", "properties": {"barrier for holes": {"bar": "missed, with an error in a change of 0.63 eV, where 0.5 was allowed and predicting no change gives 1.03", "least_change_taken_as_resolved": "0.65 eV"}}, "failed": {"barrier for electrons": "an error in a change of 1.63 eV, against a bar of 0.50 and 1.60 for predicting no change"}}, "known_limit": "Against 12 measured cases on GaN and SiC, ten of this method's conduction edges were within about 0.8 eV, as often high as low. MgO's was about 3 eV too low, and that of an oxide of Al and Ti 1.5 eV too high. So a change in the barrier for electrons between insulators was no better than predicting none.", "caveats": ["By our own rule, a cell is partly crystallised if its cations' strongest Bragg peak is over half a perfect crystal's. Glassy ones have 0.15 to 0.4 of it, and some lie between.", "The hybrid's gaps of these glasses can miss those of real films by about 2 eV either way. Silica's is 9.9 eV against a measured 8.9 (Afanas'ev and Stesmans, 2000), and MgO's barriers on GaN are 2.3 eV for holes and 0.1 for electrons, against a measured 1.2 and 2.8 (Supardan and colleagues, 2019)."], "quench_ps": 13.8, "partly_crystallised": false, "density_g_cm3": 5.004, "optical_permittivity_zz": 4.038, "gap_ev": {"r2scan": 4.006, "hse06": 5.094, "dielectric_dependent_pbe0": 5.841, "dielectric_dependent_pbe0_with_vibrations": 5.642}, "cations": {"Nb": {"anions_around": 5.571, "median_bond_angstrom": 1.965}, "Y": {"anions_around": 6.414, "median_bond_angstrom": 2.289}}, "largest_force_left_ev_angstrom": 0.243, "structure_from_learned_potential": {"lattice_angstrom": [[11.22, 0.0, 0.0], [0.0, 11.22, 0.0], [0.0, 0.0, 11.22]], "sites_fractional": [["O", 0.1724, 0.0967, 0.8819], ["Y", 0.2916, 0.9763, 0.4701], ["O", 0.0778, 0.8348, 0.8402], ["O", 0.0763, 0.5349, 0.6602], ["Y", 0.3889, 0.2262, 0.6079], ["O", 0.121, 0.8096, 0.0844], ["O", 0.6076, 0.9169, 0.9688], ["Y", 0.6067, 0.9575, 0.4099], ["O", 0.8377, 0.8903, 0.0314], ["O", 0.726, 0.9559, 0.7626], ["O", 0.8148, 0.3604, 0.7638], ["O", 0.2565, 0.6648, 0.8044], ["O", 0.6442, 0.8103, 0.545], ["O", 0.7602, 0.6826, 0.878], ["Nb", 0.3288, 0.0878, 0.932], ["Y", 0.762, 0.1477, 0.7021], ["O", 0.1971, 0.5896, 0.1567], ["O", 0.5604, 0.4909, 0.763], ["Y", 0.0315, 0.228, 0.9496], ["Y", 0.9085, 0.9816, 0.4678], ["O", 0.2294, 0.155, 0.5364], ["O", 0.4324, 0.565, 0.2525], ["Y", 0.894, 0.4583, 0.3797], ["Y", 0.6835, 0.4365, 0.6316], ["Y", 0.7657, 0.7755, 0.6976], ["O", 0.4586, 0.342, 0.217], ["O", 0.6377, 0.3991, 0.9935], ["O", 0.7508, 0.6117, 0.5866], ["O", 0.8986, 0.3467, 0.0367], ["O", 0.1728, 0.9124, 0.6073], ["O", 0.066, 0.3855, 0.4885], ["O", 0.759, 0.1236, 0.0866], ["Y", 0.4228, 0.6114, 0.7038], ["Nb", 0.4559, 0.4378, 0.3641], ["O", 0.7823, 0.6237, 0.3556], ["Y", 0.4232, 0.7598, 0.231], ["Y", 0.1819, 0.4716, 0.8366], ["O", 0.5949, 0.1297, 0.2853], ["O", 0.4616, 0.2784, 0.4375], ["Y", 0.9634, 0.7482, 0.9751], ["Y", 0.0597, 0.0087, 0.7344], ["O", 0.428, 0.1979, 0.0284], ["O", 0.9351, 0.848, 0.6273], ["O", 0.4348, 0.9387, 0.3172], ["O", 0.9532, 0.6513, 0.1618], ["Y", 0.5199, 0.3232, 0.8606], ["Y", 0.3391, 0.4551, 0.0946], ["O", 0.2827, 0.4251, 0.3997], ["O", 0.5992, 0.7643, 0.323], ["O", 0.9992, 0.5571, 0.9261], ["Y", 0.5281, 0.9724, 0.7512], ["Y", 0.9052, 0.1939, 0.2112], ["Y", 0.8021, 0.4751, 0.9185], ["O", 0.2486, 0.0952, 0.3023], ["O", 0.4078, 0.1612, 0.7939], ["Y", 0.2603, 0.8002, 0.9456], ["O", 0.6454, 0.137, 0.872], ["Nb", 0.5986, 0.7529, 0.9589], ["Y", 0.8001, 0.7746, 0.228], ["O", 0.0979, 0.3075, 0.7879], ["Y", 0.9773, 0.3281, 0.6467], ["O", 0.0069, 0.1035, 0.352], ["Y", 0.6621, 0.2436, 0.4318], ["Nb", 0.7626, 0.0251, 0.9533], ["O", 0.4908, 0.6039, 0.5106], ["Y", 0.6388, 0.2752, 0.1358], ["Nb", 0.1937, 0.5057, 0.5321], ["O", 0.5963, 0.2594, 0.6474], ["Nb", 0.105, 0.7047, 0.2617], ["Y", 0.1252, 0.9771, 0.197], ["Y", 0.1483, 0.2432, 0.3807], ["O", 0.7318, 0.079, 0.517], ["O", 0.5405, 0.7608, 0.7847], ["O", 0.2392, 0.8021, 0.3042], ["O", 0.7823, 0.9317, 0.3329], ["Y", 0.1094, 0.7391, 0.6676], ["O", 0.3026, 0.4339, 0.6464], ["O", 0.3057, 0.9928, 0.0781], ["Y", 0.0349, 0.4739, 0.1096], ["O", 0.4367, 0.7335, 0.0276], ["O", 0.0041, 0.8409, 0.3007], ["O", 0.1709, 0.3695, 0.0243], ["O", 0.6696, 0.6977, 0.0949], ["Nb", 0.6429, 0.6624, 0.4563], ["O", 0.367, 0.9405, 0.8572], ["O", 0.0385, 0.112, 0.1011], ["O", 0.0147, 0.3506, 0.2628], ["O", 0.2534, 0.6581, 0.5514], ["O", 0.369, 0.4493, 0.9086], ["O", 0.0737, 0.5986, 0.3873], ["O", 0.9505, 0.1287, 0.6271], ["Y", 0.4157, 0.1067, 0.2141], ["O", 0.8966, 0.0891, 0.867], ["O", 0.6165, 0.4526, 0.4232], ["O", 0.4567, 0.0216, 0.571], ["O", 0.7648, 0.3203, 0.2748], ["O", 0.8209, 0.3445, 0.518]]}, "structure_after_r2scan": {"lattice_angstrom": [[11.237, -0.142, -0.258], [-0.142, 10.663, 0.528], [-0.258, 0.528, 11.679]], "sites_fractional": [["O", 0.197, 0.1166, 0.9888], ["Y", 0.2878, 0.9675, 0.4751], ["O", 0.1044, 0.8764, 0.817], ["O", 0.0869, 0.5188, 0.6577], ["Y", 0.397, 0.2397, 0.5913], ["O", 0.092, 0.8354, 0.0521], ["O", 0.5843, 0.9174, 0.9755], ["Y", 0.6266, 0.9518, 0.4093], ["O", 0.8152, 0.8836, 0.0438], ["O", 0.7035, 0.9481, 0.7712], ["O", 0.8248, 0.3547, 0.7566], ["O", 0.2352, 0.6495, 0.8138], ["O", 0.6079, 0.7868, 0.5385], ["O", 0.7242, 0.6893, 0.8898], ["Nb", 0.3536, 0.0912, 0.9677], ["Y", 0.7658, 0.1303, 0.7031], ["O", 0.1895, 0.6198, 0.117], ["O", 0.5803, 0.4978, 0.7569], ["Y", 0.0134, 0.2174, 0.9645], ["Y", 0.9279, 0.973, 0.5148], ["O", 0.2251, 0.1519, 0.5513], ["O", 0.4093, 0.5835, 0.2524], ["Y", 0.9235, 0.4528, 0.3533], ["Y", 0.6863, 0.4276, 0.6312], ["Y", 0.7156, 0.7655, 0.703], ["O", 0.3612, 0.3415, 0.2121], ["O", 0.6452, 0.4209, 0.9902], ["O", 0.7568, 0.6156, 0.5858], ["O", 0.8963, 0.362, 0.0118], ["O", 0.123, 0.9117, 0.5743], ["O", 0.0738, 0.3857, 0.4857], ["O", 0.7488, 0.129, 0.0852], ["Y", 0.4114, 0.6086, 0.7344], ["Nb", 0.4423, 0.4264, 0.3309], ["O", 0.7928, 0.6161, 0.3652], ["Y", 0.4338, 0.7933, 0.2201], ["Y", 0.2001, 0.4308, 0.8166], ["O", 0.6213, 0.1293, 0.2822], ["O", 0.4636, 0.2459, 0.4151], ["Y", 0.9436, 0.8186, 0.9211], ["Y", 0.1345, 0.0637, 0.7106], ["O", 0.4646, 0.2043, 0.0439], ["O", 0.904, 0.814, 0.6721], ["O", 0.4398, 0.9428, 0.3499], ["O", 0.9501, 0.6205, 0.1968], ["Y", 0.526, 0.3281, 0.8734], ["Y", 0.3311, 0.4941, 0.0719], ["O", 0.3036, 0.4179, 0.4372], ["O", 0.6139, 0.7728, 0.3162], ["O", 0.9645, 0.6181, 0.9151], ["Y", 0.5053, 0.9806, 0.7717], ["Y", 0.8769, 0.1086, 0.2515], ["Y", 0.7992, 0.49, 0.8927], ["O", 0.2448, 0.0899, 0.3085], ["O", 0.3885, 0.1791, 0.8127], ["Y", 0.2375, 0.7807, 0.9473], ["O", 0.6359, 0.1438, 0.8615], ["Nb", 0.5879, 0.7411, 0.9722], ["Y", 0.8129, 0.7718, 0.2241], ["O", 0.0982, 0.2549, 0.7859], ["Y", 0.9755, 0.3319, 0.6383], ["O", 0.0022, 0.1171, 0.3935], ["Y", 0.6728, 0.2506, 0.4254], ["Nb", 0.738, 0.0324, 0.9646], ["O", 0.5566, 0.5097, 0.4726], ["Y", 0.6738, 0.3035, 0.1442], ["Nb", 0.2038, 0.5151, 0.5305], ["O", 0.6003, 0.2442, 0.6254], ["Nb", 0.1083, 0.7052, 0.2431], ["Y", 0.153, 0.986, 0.1651], ["Y", 0.1508, 0.2498, 0.3713], ["O", 0.7416, 0.0684, 0.5219], ["O", 0.5152, 0.7677, 0.7929], ["O", 0.2472, 0.8078, 0.2654], ["O", 0.812, 0.9262, 0.3471], ["Y", 0.0892, 0.7369, 0.6851], ["O", 0.3122, 0.4285, 0.6565], ["O", 0.3626, 0.977, 0.1132], ["Y", 0.0286, 0.4908, 0.0805], ["O", 0.4235, 0.6972, 0.02], ["O", 0.0156, 0.8447, 0.2632], ["O", 0.1639, 0.393, 0.997], ["O", 0.6521, 0.6948, 0.1136], ["Nb", 0.6596, 0.6529, 0.4476], ["O", 0.3468, 0.9455, 0.8822], ["O", 0.01, 0.1115, 0.1288], ["O", 0.0563, 0.3803, 0.248], ["O", 0.27, 0.6699, 0.5706], ["O", 0.3826, 0.4605, 0.8938], ["O", 0.1169, 0.6106, 0.3892], ["O", 0.9567, 0.117, 0.6452], ["Y", 0.4255, 0.1308, 0.2438], ["O", 0.8798, 0.0764, 0.8853], ["O", 0.5966, 0.4031, 0.2807], ["O", 0.4234, 0.0203, 0.6036], ["O", 0.8126, 0.2984, 0.2807], ["O", 0.8189, 0.3596, 0.5111]]}, "run_times": ["r²SCAN and HSE06 on the channel's crystal in our DFT code (4 atoms): 11 s on 16 vCPUs (Intel Xeon).", "melt, quench and vibrations of the glass with PET-MAD, 6 runs (97 atoms): 916 to 1,839 s each on 4 vCPUs (AMD EPYC, Intel Xeon).", "r²SCAN relaxation of the glass in our DFT code, 6 runs (97 atoms): 87 to 740 s each on 16 vCPUs (AMD EPYC, Intel Xeon).", "levels of the glass in our DFT code, once with HSE06 and twice with dielectric-dependent PBE0, 6 runs (97 atoms): 154 to 542 s each on 16 vCPUs (AMD EPYC, Intel Xeon).", "melt and quench of the insulator on the channel with PET-MAD, 10 runs (285 atoms): 639 to 1,618 s each on 16 vCPUs (AMD EPYC, Intel Xeon).", "r²SCAN relaxation of the stack in our DFT code, 10 runs (375 atoms): 324 to 1,164 s each on 16 vCPUs (AMD EPYC, Intel Xeon)."]}